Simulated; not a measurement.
{"material": "Os(0001) on SiO₂(0001) (quartz structure)", "family": "metal films on oxides and halides", "design": {"metal": "Os(0001)", "substrate": "SiO2(0001)"}, "interface": "Os(0001) on SiO₂(0001) (quartz structure)", "metal_structure": "hcp", "model": "A clean film on a clean face, at 0 K. It is strained to a common cell with at least six of its atoms to a layer, and never to a smaller one or a multiple of that, even where the two lattices match, so it usually meets the face at many different sites. The work of adhesion is the work to part them, or twice the metal's surface energy if that is less. The contact angle follows from it by the Young–Dupré equation.", "method": "r²SCAN+rVV10 with PAW, in the DFT code. The learned potential PET-MAD searched for the face's reconstruction and the film's placing, and DFT relaxed the lowest that it found, with the ceramic's lower half held and the film's outer layers rigid. There is no dipole correction. Each material's crystal, the ceramic's surface energy and the metal's were calculated once beforehand, and aren't among this design's timed runs. The crystals are from the DFT code, and a surface energy whose method isn't given above is from the DFT code.", "check_against_measurements": {"summary": "The work of adhesion was compared with published wetting, mostly read at second hand (Harding 1970, Ogino 1973, Li 1992, Gladkikh 2015, and others). Nearly all is of liquid drops, whose works were divided by 0.78, the median ratio of the liquids' measured tensions to the calculated surface energies. On 46 pairs, changes were 0.73 J/m² off, against 0.84 for predicting none, but changes of substrate alone were no better than predicting none, and Fe, Co and Ni on silica came out about 1 J/m² too low. So the least change is supported only for a change of metal. A single contact angle, fitted to all pairs, does better, at 0.60. Pairs that reacted in the laboratory were left out, though some are allowed here, such as Ti on MgO. The angle was not scored, and the height and the barrier are unchecked. Three pairs that were found later, on Y₂O₃ and BaTiO₃, were missed by 0.4 to 0.6 J/m², and leave those figures nearly as they are. Only 16 of the listed crystals were compared, so the rest are unchecked, as are films of Sb, Bi and compounds.", "properties": {"work of adhesion": {"bar": "missed, with an error in a change of 0.73 J/m² where at most 0.45 was allowed, and 73% of signs right where 80% were needed", "least_change_taken_as_resolved": "0.8 J/m²"}}, "failed": {"a work of adhesion's change between two substrates": "an error in a change of 0.68 J/m², against a bar of 0.45 and 0.60 for predicting no change"}}, "work_of_adhesion_J_per_m2": 0.34, "work_to_part_J_per_m2": 0.34, "work_to_part_before_sides_relax_J_per_m2": 0.34, "work_to_part_by_PET_MAD_J_per_m2": 0.1, "given_back_as_sides_relax_J_per_m2": {"film": 0.0, "ceramic": 0.0}, "contact_angle_degrees": 155, "metal_surface_energy_J_per_m2": 3.64, "ceramic_surface_energy_mean_of_both_faces_J_per_m2": 0.79, "first_layer_above_highest_ceramic_atom_angstrom": 3.36, "first_layer_to_nearest_ceramic_atom": {"Os–O": {"least_angstrom": 3.37, "mean_angstrom": 3.65, "film_atoms": 13, "film_atoms_near_the_least": 8, "near_means_within_angstrom": 0.35}, "Os–Si": {"least_angstrom": 4.05, "mean_angstrom": 4.27, "film_atoms": 13, "film_atoms_near_the_least": 10, "near_means_within_angstrom": 0.35}}, "in_the_top_angstrom_of_a_cell_of_the_bare_face": "3 O and 2 Si", "area_angstrom2": 82.3, "film_principal_strains": [-0.01, -0.01], "angle_as_laid_between_film_shortest_in_plane_bond_and_face_shortest_repeat_degrees": 13.9, "k_mesh": [3, 3, 1], "electron_barrier_with_HSE06_edges_eV": 3.27, "ceramic_HSE06_gap_on_its_mesh_eV": 7.91, "barrier_range_over_the_middle_atoms_eV": 0.11, "barrier_definition": "The bulk's HSE06 conduction edge, lined up on the electrostatic potential at the slab's middle atoms, less the slab's r²SCAN+rVV10 Fermi level. The range is the span of those atoms' line-ups. That span is between single sites of a thin, relaxed slab, and isn't the mean's error. In 173 test designs the innermost atoms alone moved the mean by at most about 0.25 eV.", "structure_relaxed_by_PET_MAD": {"cell_angstrom": [[-4.873, 8.44, 0.0], [-9.746, 0.0, 0.0], [0.0, 0.0, 34.452]], "elements": ["O", "O", "O", "O", "Si", "Si", "Si", "Si", "O", "O", "O", "O", "O", "O", "O", "O", "Si", "Si", "Si", "Si", "O", "O", "O", "O", "O", "O", "O", "O", "Si", "Si", "Si", "Si", "O", "O", "O", "O", "O", "O", "O", "O", "Si", "Si", "Si", "Si", "O", "O", "O", "O", "O", "O", "O", "O", "Si", "Si", "Si", "Si", "O", "O", "O", "O", "O", "O", "O", "O", "Si", "Si", "Si", "Si", "O", "O", "O", "O", "O", "O", "O", "O", "Si", "Si", "Si", "Si", "O", "O", "O", "O", "O", "O", "O", "O", "Si", "Si", "Si", "Si", "O", "O", "O", "O", "O", "O", "O", "O", "Si", "Si", "Si", "Si", "O", "O", "O", "O", "Os", "Os", "Os", "Os", "Os", "Os", "Os", "Os", "Os", "Os", "Os", "Os", "Os", "Os", "Os", "Os", "Os", "Os", "Os", "Os", "Os", "Os", "Os", "Os", "Os", "Os", "Os", "Os", "Os", "Os", "Os", "Os", "Os", "Os", "Os", "Os", "Os", "Os", "Os", "Os", "Os", "Os", "Os", "Os", "Os", "Os", "Os", "Os", "Os", "Os", "Os", "Os"], "positions_angstrom": [[-5.462, 6.507, 5.584], [-10.335, 6.507, 5.584], [-3.026, 2.287, 5.584], [-7.899, 2.287, 5.584], [-6.052, 7.893, 6.124], [-10.925, 7.893, 6.124], [-3.616, 3.673, 6.124], [-8.488, 3.673, 6.124], [-5.089, 0.677, 5.731], [-9.962, 0.677, 5.731], [-7.525, 4.896, 5.731], [-12.398, 4.896, 5.731], [-7.515, 8.159, 5.5], [-12.387, 8.159, 5.5], [-5.078, 3.939, 5.5], [-9.951, 3.939, 5.5], [-3.554, 0.877, 6.151], [-8.427, 0.877, 6.151], [-5.991, 5.097, 6.151], [-10.864, 5.097, 6.151], [-3.76, 3.557, 7.738], [-8.633, 3.557, 7.738], [-6.196, 7.777, 7.738], [-11.069, 7.777, 7.738], [-3.422, 0.825, 7.778], [-8.295, 0.825, 7.778], [-5.859, 5.045, 7.778], [-10.732, 5.045, 7.778], [-7.375, 8.308, 8.711], [-12.248, 8.308, 8.711], [-4.939, 4.088, 8.711], [-9.812, 4.088, 8.711], [-5.902, 2.926, 9.27], [-10.775, 2.926, 9.27], [-8.338, 7.146, 9.27], [-13.211, 7.146, 9.27], [-1.797, 0.557, 9.984], [-6.67, 0.557, 9.984], [-4.233, 4.777, 9.984], [-9.106, 4.777, 9.984], [-1.138, 1.922, 10.525], [-6.011, 1.922, 10.525], [-3.574, 6.142, 10.525], [-8.447, 6.142, 10.525], [-4.532, 1.703, 11.128], [-9.405, 1.703, 11.128], [-6.968, 5.923, 11.128], [-11.841, 5.923, 11.128], [-2.087, 2.487, 11.708], [-6.96, 2.487, 11.708], [-4.524, 6.707, 11.708], [-9.397, 6.707, 11.708], [-3.567, 2.261, 12.306], [-8.44, 2.261, 12.306], [-6.004, 6.481, 12.306], [-10.876, 6.481, 12.306], [-4.063, 3.661, 12.944], [-8.926, 3.668, 12.936], [-6.508, 7.875, 12.947], [-11.384, 7.875, 12.952], [-3.553, 1.143, 13.49], [-8.432, 1.149, 13.49], [-5.991, 5.364, 13.487], [-10.854, 5.37, 13.492], [-7.486, 8.429, 14.104], [-12.372, 8.431, 14.102], [-5.052, 4.208, 14.095], [-9.909, 4.216, 14.092], [-5.898, 2.957, 14.666], [-10.759, 2.966, 14.654], [-8.325, 7.189, 14.71], [-13.234, 7.195, 14.68], [-1.808, 0.602, 15.368], [-6.715, 0.602, 15.382], [-4.267, 4.817, 15.375], [-9.116, 4.814, 15.374], [-1.274, 2.012, 15.91], [-6.16, 2.006, 15.925], [-3.747, 6.229, 15.929], [-8.593, 6.215, 15.952], [-4.882, 1.652, 16.875], [-9.742, 1.682, 16.869], [-7.337, 5.877, 16.939], [-12.212, 5.911, 16.887], [-2.321, 2.772, 16.896], [-7.178, 2.785, 16.93], [-4.8, 6.966, 16.93], [-9.649, 6.95, 16.949], [-4.768, 1.584, 18.489], [-9.641, 1.59, 18.482], [-7.221, 5.808, 18.554], [-12.092, 5.817, 18.499], [-6.219, 1.806, 19.166], [-1.353, 1.814, 19.144], [-8.673, 6.043, 19.231], [-3.8, 6.028, 19.175], [-4.183, 0.161, 18.951], [-9.061, 0.162, 18.935], [-6.637, 4.381, 19.008], [-11.498, 4.389, 18.936], [-9.634, 7.154, 18.549], [-4.766, 7.155, 18.532], [-7.182, 2.941, 18.535], [-2.314, 2.945, 18.499], [-8.681, 2.743, 19.074], [-3.808, 2.749, 19.054], [-11.134, 6.974, 19.09], [-6.249, 6.966, 19.121], [-8.647, 6.264, 22.481], [-10.52, 8.214, 22.49], [-13.142, 7.562, 22.489], [-15.768, 6.913, 22.483], [-12.399, 10.158, 22.489], [-15.021, 9.507, 22.49], [-17.645, 8.862, 22.484], [-14.268, 12.105, 22.484], [-16.892, 11.459, 22.493], [-19.515, 10.811, 22.489], [-16.142, 14.053, 22.49], [-18.765, 13.406, 22.484], [-11.645, 12.755, 22.484], [-17.268, 7.344, 24.589], [-9.396, 9.292, 24.592], [-12.02, 8.644, 24.596], [-14.644, 7.993, 24.592], [-11.27, 11.241, 24.593], [-13.894, 10.591, 24.592], [-16.519, 9.939, 24.595], [-13.144, 13.188, 24.589], [-15.766, 12.539, 24.594], [-18.393, 11.892, 24.593], [-10.145, 6.696, 24.593], [-12.77, 6.046, 24.593], [-20.267, 13.838, 24.59], [-8.647, 6.264, 26.796], [-10.521, 8.211, 26.796], [-13.145, 7.562, 26.796], [-15.769, 6.913, 26.796], [-12.395, 10.159, 26.796], [-15.019, 9.51, 26.796], [-17.643, 8.86, 26.796], [-14.27, 12.107, 26.796], [-16.893, 11.457, 26.796], [-19.517, 10.808, 26.796], [-16.144, 14.054, 26.796], [-18.767, 13.405, 26.796], [-11.646, 12.756, 26.796], [-17.268, 7.346, 28.952], [-9.397, 9.293, 28.952], [-12.02, 8.644, 28.952], [-14.644, 7.995, 28.952], [-11.271, 11.241, 28.952], [-13.895, 10.592, 28.952], [-16.518, 9.943, 28.952], [-13.145, 13.189, 28.952], [-15.769, 12.54, 28.952], [-18.392, 11.89, 28.952], [-10.146, 6.696, 28.952], [-12.77, 6.047, 28.952], [-20.267, 13.838, 28.952]]}, "structure_relaxed_by_DFT": {"cell_angstrom": [[-4.873, 8.44, 0.0], [-9.746, 0.0, 0.0], [0.0, 0.0, 34.452]], "elements": ["O", "O", "O", "O", "Si", "Si", "Si", "Si", "O", "O", "O", "O", "O", "O", "O", "O", "Si", "Si", "Si", "Si", "O", "O", "O", "O", "O", "O", "O", "O", "Si", "Si", "Si", "Si", "O", "O", "O", "O", "O", "O", "O", "O", "Si", "Si", "Si", "Si", "O", "O", "O", "O", "O", "O", "O", "O", "Si", "Si", "Si", "Si", "O", "O", "O", "O", "O", "O", "O", "O", "Si", "Si", "Si", "Si", "O", "O", "O", "O", "O", "O", "O", "O", "Si", "Si", "Si", "Si", "O", "O", "O", "O", "O", "O", "O", "O", "Si", "Si", "Si", "Si", "O", "O", "O", "O", "O", "O", "O", "O", "Si", "Si", "Si", "Si", "O", "O", "O", "O", "Os", "Os", "Os", "Os", "Os", "Os", "Os", "Os", "Os", "Os", "Os", "Os", "Os", "Os", "Os", "Os", "Os", "Os", "Os", "Os", "Os", "Os", "Os", "Os", "Os", "Os", "Os", "Os", "Os", "Os", "Os", "Os", "Os", "Os", "Os", "Os", "Os", "Os", "Os", "Os", "Os", "Os", "Os", "Os", "Os", "Os", "Os", "Os", "Os", "Os", "Os", "Os"], "positions_angstrom": [[-5.462, 6.507, 5.584], [-10.335, 6.507, 5.584], [-3.026, 2.287, 5.584], [-7.899, 2.287, 5.584], [-6.052, 7.893, 6.124], [-10.925, 7.893, 6.124], [-3.616, 3.673, 6.124], [-8.488, 3.673, 6.124], [-5.089, 0.677, 5.731], [-9.962, 0.677, 5.731], [-7.525, 4.896, 5.731], [-12.398, 4.896, 5.731], [-7.515, 8.159, 5.5], [-12.387, 8.159, 5.5], [-5.078, 3.939, 5.5], [-9.951, 3.939, 5.5], [-3.554, 0.877, 6.151], [-8.427, 0.877, 6.151], [-5.991, 5.097, 6.151], [-10.864, 5.097, 6.151], [-3.76, 3.557, 7.738], [-8.633, 3.557, 7.738], [-6.196, 7.777, 7.738], [-11.069, 7.777, 7.738], [-3.422, 0.825, 7.778], [-8.295, 0.825, 7.778], [-5.859, 5.045, 7.778], [-10.732, 5.045, 7.778], [-7.375, 8.308, 8.711], [-12.248, 8.308, 8.711], [-4.939, 4.088, 8.711], [-9.812, 4.088, 8.711], [-5.902, 2.926, 9.27], [-10.775, 2.926, 9.27], [-8.338, 7.146, 9.27], [-13.211, 7.146, 9.27], [-1.797, 0.557, 9.984], [-6.67, 0.557, 9.984], [-4.233, 4.777, 9.984], [-9.106, 4.777, 9.984], [-1.138, 1.922, 10.525], [-6.011, 1.922, 10.525], [-3.574, 6.142, 10.525], [-8.447, 6.142, 10.525], [-4.532, 1.703, 11.128], [-9.405, 1.703, 11.128], [-6.968, 5.923, 11.128], [-11.841, 5.923, 11.128], [-2.087, 2.487, 11.708], [-6.96, 2.487, 11.708], [-4.524, 6.707, 11.708], [-9.397, 6.707, 11.708], [-3.567, 2.261, 12.306], [-8.44, 2.261, 12.306], [-6.004, 6.481, 12.306], [-10.876, 6.481, 12.306], [-4.061, 3.668, 12.928], [-8.928, 3.672, 12.924], [-6.504, 7.884, 12.927], [-11.375, 7.884, 12.933], [-3.562, 1.135, 13.474], [-8.438, 1.137, 13.473], [-5.998, 5.356, 13.473], [-10.866, 5.359, 13.475], [-7.496, 8.418, 14.091], [-12.375, 8.419, 14.09], [-5.06, 4.198, 14.086], [-9.923, 4.203, 14.085], [-5.908, 2.933, 14.614], [-10.771, 2.937, 14.607], [-8.336, 7.158, 14.639], [-13.23, 7.161, 14.62], [-1.825, 0.586, 15.353], [-6.721, 0.589, 15.363], [-4.275, 4.804, 15.358], [-9.136, 4.803, 15.358], [-1.283, 2.002, 15.89], [-6.166, 2.002, 15.9], [-3.74, 6.222, 15.902], [-8.597, 6.214, 15.918], [-4.875, 1.668, 16.824], [-9.739, 1.683, 16.82], [-7.321, 5.889, 16.866], [-12.193, 5.91, 16.83], [-2.328, 2.777, 16.852], [-7.191, 2.79, 16.874], [-4.787, 6.983, 16.874], [-9.644, 6.976, 16.887], [-4.763, 1.598, 18.448], [-9.636, 1.597, 18.445], [-7.207, 5.819, 18.491], [-12.076, 5.822, 18.454], [-6.225, 1.805, 19.097], [-1.356, 1.806, 19.083], [-8.668, 6.039, 19.141], [-3.794, 6.022, 19.102], [-4.164, 0.175, 18.882], [-9.039, 0.171, 18.871], [-6.612, 4.391, 18.919], [-11.471, 4.395, 18.866], [-9.624, 7.17, 18.498], [-4.752, 7.165, 18.487], [-7.182, 2.952, 18.489], [-2.31, 2.952, 18.465], [-8.686, 2.768, 19.009], [-3.812, 2.776, 18.994], [-11.128, 6.994, 19.02], [-6.246, 6.988, 19.04], [-8.651, 6.259, 22.5], [-10.525, 8.209, 22.508], [-13.147, 7.561, 22.507], [-15.772, 6.911, 22.502], [-12.399, 10.154, 22.507], [-15.024, 9.505, 22.508], [-17.648, 8.859, 22.505], [-14.274, 12.102, 22.504], [-16.896, 11.455, 22.511], [-19.519, 10.806, 22.508], [-16.145, 14.049, 22.509], [-18.769, 13.401, 22.504], [-11.647, 12.752, 22.504], [-17.271, 7.342, 24.602], [-9.4, 9.29, 24.604], [-12.024, 8.64, 24.606], [-14.648, 7.991, 24.604], [-11.274, 11.239, 24.605], [-13.897, 10.588, 24.603], [-16.522, 9.938, 24.607], [-13.147, 13.185, 24.603], [-15.771, 12.536, 24.605], [-18.396, 11.888, 24.603], [-10.149, 6.694, 24.604], [-12.773, 6.044, 24.605], [-20.27, 13.835, 24.604], [-8.65, 6.26, 26.763], [-10.524, 8.208, 26.763], [-13.148, 7.559, 26.763], [-15.772, 6.91, 26.763], [-12.398, 10.156, 26.763], [-15.022, 9.506, 26.763], [-17.646, 8.857, 26.763], [-14.273, 12.103, 26.763], [-16.896, 11.454, 26.763], [-19.52, 10.805, 26.763], [-16.147, 14.051, 26.763], [-18.77, 13.402, 26.763], [-11.649, 12.752, 26.763], [-17.271, 7.342, 28.919], [-9.4, 9.29, 28.919], [-12.024, 8.641, 28.919], [-14.647, 7.992, 28.919], [-11.274, 11.238, 28.919], [-13.898, 10.588, 28.919], [-16.522, 9.939, 28.919], [-13.148, 13.185, 28.919], [-15.772, 12.536, 28.919], [-18.396, 11.887, 28.919], [-10.149, 6.693, 28.919], [-12.773, 6.044, 28.919], [-20.27, 13.834, 28.919]]}, "run_times": ["search of a film's placings with PET-MAD (160 atoms): 137 s on 16 vCPUs (Intel Xeon).", "r²SCAN+rVV10 relaxation of a slab, 5 runs (52 to 160 atoms): 47 to 412 s each on 16 vCPUs (AMD EPYC, Intel Xeon).", "r²SCAN+rVV10 relaxation of a joined cell (160 atoms): 212 s on 16 vCPUs (AMD EPYC).", "r²SCAN+rVV10 relaxation of a bare slab, 2 runs (108 atoms): 82 to 169 s each on 16 vCPUs (AMD EPYC, Intel Xeon).", "r²SCAN+rVV10 relaxation of a bare film in the DFT code, 2 runs (52 atoms): 128 to 138 s each on 16 vCPUs (AMD EPYC).", "r²SCAN+rVV10 single point of a crystal (9 atoms): 11 s on 16 vCPUs (Intel Xeon).", "HSE06 single point of a crystal (9 atoms): 10 s on 16 vCPUs (AMD EPYC).", "r²SCAN+rVV10 single point of a joined cell (160 atoms): 82 s on 16 vCPUs (AMD EPYC)."]}